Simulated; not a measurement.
{"formula": "Cs8In2O7", "space_group": "P2_1/c", "property": "electric field gradients and quadrupole couplings", "method": {"name": "r²SCAN+rVV10", "program": "dft", "known_error": "In our tests on 74 crystals, 83 quadrupole couplings of various elements lay typically 10% from the measured ones, and within 25% four times in five, though small ones can be far off."}, "notes": ["The gradients are for atoms at rest. Vzz is the tensor's principal value of largest size. A coupling is the size of eQVzz/h, for the isotope's tabulated quadrupole moment Q (Stone, IAEA, INDC(NDS)-0833, 2021). A site's number counts its element's sites in the structure's order.", "Spin–orbit coupling is left out, which can move the gradients at and beside In. In our tests it moved some heavy elements' by next to nothing, and Bi's in Bi₂Se₃ by over half.", "The remaining notes are on the crystal's structure and ground state.", "The gap in r²SCAN+rVV10 is typically 20 to 30% too narrow, by our tests."], "caution": "Some of these results are doubtful; see the notes after them.", "values": {"sites": {"Cs1": {"Vzz_1e21_V_per_m2": -15.1, "asymmetry": 0.98, "isotope": "133Cs", "quadrupole_coupling_size_MHz": 1.25, "highest_NQR_line_MHz": 0.24}, "Cs2": {"Vzz_1e21_V_per_m2": -6.4, "asymmetry": 0.58, "isotope": "133Cs", "quadrupole_coupling_size_MHz": 0.531, "highest_NQR_line_MHz": 0.11}, "Cs3": {"Vzz_1e21_V_per_m2": 11.8, "asymmetry": 0.66, "isotope": "133Cs", "quadrupole_coupling_size_MHz": 0.981, "highest_NQR_line_MHz": 0.2}, "Cs4": {"Vzz_1e21_V_per_m2": -23.3, "asymmetry": 0.26, "isotope": "133Cs", "quadrupole_coupling_size_MHz": 1.94, "highest_NQR_line_MHz": 0.412}, "In": {"Vzz_1e21_V_per_m2": 9.01, "asymmetry": 0.35, "Vzz_axis": "towards a neighbouring O", "isotope": "115In", "quadrupole_coupling_size_MHz": 168, "highest_NQR_line_MHz": 27.8}, "O1": {"Vzz_1e21_V_per_m2": 10.1, "asymmetry": 0.09, "isotope": "17O", "quadrupole_coupling_size_MHz": 6.24, "highest_NQR_line_MHz": 1.87}, "O2": {"Vzz_1e21_V_per_m2": 6.18, "asymmetry": 0.18, "isotope": "17O", "quadrupole_coupling_size_MHz": 3.83, "highest_NQR_line_MHz": 1.14}, "O3": {"Vzz_1e21_V_per_m2": 6.67, "asymmetry": 0.22, "isotope": "17O", "quadrupole_coupling_size_MHz": 4.13, "highest_NQR_line_MHz": 1.23}, "O4": {"Vzz_1e21_V_per_m2": 6.73, "asymmetry": 0.18, "isotope": "17O", "quadrupole_coupling_size_MHz": 4.17, "highest_NQR_line_MHz": 1.24}}}, "structure": {"cell": {"a": 7.427, "b": 18.673, "c": 7.204, "beta": 118.91}, "sites": [["Cs", "4e", 0.2201, 0.1932, 0.4563], ["Cs", "4e", 0.2334, 0.504, 0.9674], ["Cs", "4e", 0.2436, 0.7085, 0.9635], ["Cs", "4e", 0.36, 0.085, 0.0085], ["In", "4e", 0.1471, 0.5979, 0.5012], ["O", "2a", 0, 0, 0], ["O", "4e", 0.0406, 0.1781, 0.9856], ["O", "4e", 0.1579, 0.6077, 0.2211], ["O", "4e", 0.4325, 0.5986, 0.7678]], "relaxed_in": "r²SCAN+rVV10", "starting_structure": "a calculated one from the Materials Project"}, "ground_state": {"method": "r²SCAN+rVV10", "program": "dft", "energy_above_hull_meV_per_atom": 0, "magnetic_order": "none"}, "notes_on_the_results": {"notes": ["By Löwdin's projections, In's p orbital along the axis of Vzz holds 0.42 electrons, and the two across it 0.44 each on average. These counts move charge from anions to cations, so they compare only between sites with like neighbours, and to about 0.03 electron. In our tests an imbalance of under 0.2 electron followed the gradient poorly.", "Where the asymmetry is near 1, Vzz's sign and axis say little."]}, "run_times": {"this_property": ["r²SCAN+rVV10 single point with electric field gradients (34 atoms, 42 k-points): 34 s on 16 vCPUs (AMD EPYC).", "r²SCAN+rVV10 single point (34 atoms, 42 k-points): 48 s on 16 vCPUs (AMD EPYC).", "Together these used 22 vCPU-minutes."]}}